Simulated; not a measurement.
{"formula": "Co3CuN", "space_group": "Pm-3m", "property": "optical response and colour of a metal", "method": {"name": "r²SCAN", "program": "dft", "known_error": "In our tests on 21 metals, its reflectance near 633 nm missed the measured one by 4 percentage points in the median, but by 19 to 28 in copper, TiN and AuAl₂, and in an earlier test by 38 in VN."}, "notes": ["The spectrum is that of independent particles, without local fields or spin–orbit coupling. The free electrons' damping isn't calculated, but taken as 0.1 eV. The transitions between bands are smeared by 0.1 eV, and their lifetimes, which would smooth peaks and dips, are left out.", "A reflectance is a flat surface's at normal incidence, and the colour is that of its mirror reflection in daylight. They and ε are means over polarisations. The film is free-standing and has that mean ε, and the sunlight is AM1.5G. The sphere is far smaller than the wavelength, and a value for a range is a mean over photon energy. The dip is the lowest clear local minimum from 390 to 750 nm, and its place is only rough.", "r²SCAN puts the filled d bands of Cu too high, so any transitions from them begin too low, in a true metal by some tenths of an eV. These are the figures of the magnetic order that is given, and can change much with that order. The plasma energy and colour can be far off if the moments are false.", "The lowest plasmon is taken as the first energy at which ε₁ rises through zero with an ε₂ under 2, or under 5 if that zero is sharp. The strongest peak of energy loss can lie far higher. Over 8 eV ε₁ often grazes zero, so the plasmon can be many eV wide, and another zero could have counted. Its energy hasn't been tested against measurement.", "The remaining notes are on the crystal's structure and ground state.", "r²SCAN can give a metal moments that are too large, or that the real one lacks, and can choose the wrong order.", "r²SCAN puts the magnetic metals Cr, Fe and Co too low in energy beside many of their compounds, so this crystal's energy above the hull may be too high."], "structure": {"cell": {"a": 3.722}, "sites": [["Co", "3c", 0, 0.5, 0.5], ["Cu", "1a", 0, 0, 0], ["N", "1b", 0.5, 0.5, 0.5]], "relaxed_in": "r²SCAN", "starting_structure": "a calculated one from the Materials Cloud three-dimensional crystals database, as copied in the data set Massive Atomic Diversity"}, "values": {"unscreened_plasma_energy_of_free_electrons_eV": 2.97, "lowest_plasmon_eV": 12.02, "interband_onset_eV": null, "reflectance_percent": {"450 nm": 47, "550 nm": 54, "633 nm": 54, "650 nm": 53}, "permittivity_at_633_nm": {"ε1": 6.4, "ε2": 25}, "dip_in_reflectance": {"wavelength_nm": 400, "reflectance_percent": 37}, "interband_ε2": {"0.5 eV": 32, "0.75 eV": 27, "1 eV": 31, "1.25 eV": 27, "1.5 eV": 16, "2 eV": 24, "3 eV": 10, "5 eV": 11}, "colour_CIELAB": {"L*": 78, "a*": -3, "b*": 6, "C*": 7}, "sunlight_absorbed_by_an_opaque_piece_percent": 48, "daylight_through_a_10_nm_film_percent": 21, "absorption_of_a_small_sphere_in_water_um2_per_um3": {"400 to 700 nm": 16, "700 to 1350 nm": 5.4}, "mean_interband_ε2_from_800_to_2500_nm": 26}, "ground_state": {"method": "r²SCAN", "program": "dft", "energy_above_hull_meV_per_atom": 51, "magnetic_order": "ferromagnetic"}, "notes_on_the_results": {"notes": ["The mean ε₁ first rises through zero at 0.58 eV, but with an ε₂ of 32 that is too damped to count as a plasmon. The lowest zero that is sharp, or has little loss, is the plasmon at 12.02 eV.", "Up to 8 eV, the mean ε₂ of the transitions between bands has local peaks of 31 at 1.0 eV, 24 at 2.0 eV, 13 at 3.5 eV and 11 at 5.0 eV. It is already over 1 at 0.3 eV, the lowest energy that is looked at, so no onset is given. A clear window, in which it stays under 1 just above the plasmon, is looked for only where the plasmon lies under 5 eV.", "Between 0.5 and 5 eV, a small sphere of it in water absorbs with its most prominent peak at 3.00 eV, where its cross-section for each volume is 27 μm² per μm³ and ε is 0.75 + 10i. By 5 eV that cross-section has risen further, to 43. The sphere's plasmon needs ε₁ near −3.5 and a small ε₂."]}, "run_times": {"this_property": ["r²SCAN single point with independent-particle optics (5 atoms, 13×13×13 k-mesh, 34 empty bands, spin-polarised): 7.7 min on 4 vCPUs (AMD EPYC)."]}}